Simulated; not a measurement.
{"formula": "Au2In2Se3S", "space_group": "C2", "property": "large polarons", "method": {"name": "r²SCAN+rVV10, by Fröhlich's model and Feynman's solution of it, from the band masses, the Born charges and the vibrations at Γ, with the response to a field in r²SCAN", "program": "dft", "known_error": "In our tests on six simple semiconductors and halides, the electrons' coupling lay within 20% of the value that follows from measurements in five (listed by Devreese, arXiv:cond-mat/0004497) and was half of it in CuCl (whose measured phonon we took from memory), and holes, edges of d or f bands and compounds of Pb, Bi or Po weren't tested."}, "notes": ["Spin–orbit coupling is left out. Where an edge is made of the levels of Au or In or Se, other than s levels, it can change that carrier's mass severalfold, and the other values change with the mass.", "Masses are in electron masses, at the polar phonons' energy from each band edge, and α is the Fröhlich coupling. The model leaves out short-range forces, which can trap a carrier whatever its α.", "Here k is in the reciprocal vectors of the cell that is given.", "The remaining notes are on the crystal's structure and ground state.", "The gap in r²SCAN+rVV10 is typically 20 to 30% too narrow, by our tests.", "With spin–orbit coupling a gap in r²SCAN+rVV10 is usually too narrow, so it needn't be nearer the real one than the gap without."], "caution": "The crystal's structure or ground state is in some doubt; see the notes after the results.", "structure": {"cell": {"a": 12.524, "b": 6.088, "c": 6.197, "beta": 118.8}, "sites": [["Au", "4c", 0.1295, 0, 0.6977], ["In", "4c", 0.1294, 0.489, 0.3454], ["Se", "2a", 0, 0.2223, 0], ["Se", "4c", 0.269, 0.3067, 0.778], ["S", "2b", 0, 0.7012, 0.5]], "relaxed_in": "r²SCAN+rVV10", "starting_structure": "a calculated one from the Open Quantum Materials Database"}, "values": {"electron_frohlich_coupling": 1.11, "electron_polaron_binding_meV": 19, "electron_polaron_mass_m_e": 0.55, "hole_frohlich_coupling": null, "hole_polaron_binding_meV": null, "hole_polaron_mass_m_e": null, "mean_longitudinal_polar_phonon_meV": 16}, "ground_state": {"method": "r²SCAN+rVV10", "program": "dft", "energy_above_hull_meV_per_atom": 67, "magnetic_order": "none"}, "notes_on_the_results": {"notes": ["ε∞ is 7.97 and ε₀ is 12.7, and 1/ε∞ − 1/ε₀, as a mean over directions, is 0.0448. The longitudinal polar modes that screen most lie between 7 and 39 meV. One mean stands for them only roughly.", "Electrons, at Γ: the conductivity mass is 0.42, and α uses ⟨√m⟩² = 0.67. Summed over the polar modes, α is 1.11, and with a mean phonon of 17 meV the length √(ħ/2mω) is 18.6 Å. The polaron is bound by 18.6 meV, and its mass is 0.55. With the band's anisotropy, the coupling adds to the polaron's mass, to first order, as α = 1.52 would in a round band. By direction and band, the masses run from about 0.24 to 4.3 or more, so one mass stands for them only roughly.", "Holes, at a point near k = (0.65, 0.29, −0.38): the conductivity mass is 0.98, and α uses ⟨√m⟩² = 1.2. Summed over the polar modes, α is 1.45, and with a mean phonon of 16 meV the length √(ħ/2mω) is 14.1 Å. The polaron is bound by 24.2 meV, and its mass is 1.3. With the band's anisotropy, the coupling adds to the polaron's mass, to first order, as α = 1.74 would in a round band. By direction and band, the masses run from about 0.52 to 2.9 or more, so one mass stands for them only roughly. None of these numbers for the holes counts as a value, since in r²SCAN+rVV10 another valley at a point near k = (0.85, 0, −0.3), or a flat stretch of the band, lies within 0.05 eV of their edge, and the model leaves that out.", "Each band within 0.12 eV of an edge is calculated out to 0.4 Å⁻¹ from it, and interpolated smoothly between the calculated directions. The conductivity mass is from the carriers' mean squared speed in those bands, by Boltzmann's weights. Their kT is set to two fifths of the phonons' energy, so that a parabolic band's current would be carried at that energy.", "For the coupling and the range of masses, a band is taken as a parabola in each direction, which understates α and the polaron's mass where it flattens further out. Where it doesn't reach the phonons' energy, the parabola is fitted where it comes nearest to that, and is rough. In the coupling, a split-off band counts by its Boltzmann factor at 300 K, or is left out if it's over 0.04 eV away and flat in some direction. A polaron's mass is the conductivity mass times the factor that Feynman's whole solution gives for the ellipsoid that best fits its band.", "The remaining notes are on the crystal's structure and ground state.", "The crystal's relaxation moved far from the starting structure."]}, "run_times": {"this_property": ["r²SCAN+rVV10 finite-difference Γ-point phonons with their ground state (8 atoms, 72 k-points): 43 s on 16 vCPUs (AMD EPYC).", "r²SCAN DFPT permittivity and Born charges with their ground state (8 atoms, 72 k-points, further k-points of its own for the field's response): 70 s on 16 vCPUs (Intel Xeon).", "r²SCAN+rVV10 single point with band energies, 2 runs (8 atoms, 48 k-points): 15 s (bands at 105 k-points) and 37 s (bands at 393 k-points) on 16 vCPUs (Intel Xeon).", "r²SCAN+rVV10 single point with band energies, 4 runs (8 atoms, 48 k-points): from 12 s (bands at 1 k-point) to 27 s (bands at 31 k-points) on 4 vCPUs (Intel Xeon), summing to 79 s.", "Together these used 49 vCPU-minutes."]}}